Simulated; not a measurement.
{"formula": "Sc2Hf2Ag", "space_group": "I4/mmm", "property": "relaxed structure and formation energy", "method": {"name": "r²SCAN", "program": "dft", "known_error": "On alloys and other crystals with few anions or none in our tests, it missed measured formation enthalpies by 0.05 eV per atom and volumes by 1.5% on average. Its competing phases and elements may have used any of our builds. Put on one zero, their energies agreed within 0.13 meV per atom in nine of ten, but about one magnetic run in fifty ended in another state."}, "notes": ["A learned potential took the relaxation's first steps, and DFT finished it. No distortion of lower symmetry was looked for, except any that an order of spins or orbitals brings, so the crystal may be unstable against one.", "The values with spin–orbit coupling rest on a further run, with no atom moved and the spins started along c. All the others leave it out.", "The hull is built from a list of measured and predicted phases of these elements, in the same method. Most of those were relaxed by a learned potential and then loosely by DFT, which in a few left the potential's cell as it was.", "In our tests the cohesive energies of 22 transition metals missed by 0.4 eV per atom on average, and a compound carries its elements' errors in proportion.", "The states at the Fermi level are averaged over about 0.1 eV.", "The formation energy is relative to hcp Sc (ferromagnetic in r²SCAN, unlike the real metal; the moments lower that metal by about 40 meV per Sc atom), hcp Hf and fcc Ag.", "Our list of phases has no other structure of this formula, so none was compared."], "caution": "Some of these results are doubtful; see the notes after them.", "structure": {"cell": {"a": 3.201, "c": 21.323}, "sites": [["Sc", "4e", 0, 0, 0.4094], ["Hf", "4e", 0, 0, 0.2], ["Ag", "2a", 0, 0, 0]], "relaxed_in": "r²SCAN", "before_relaxation": {"source": "a calculated one from the Alexandria database", "space_group": "I4/mmm", "cell": {"a": 3.204, "c": 21.164}, "sites": [["Sc", "4e", 0, 0, 0.407], ["Hf", "4e", 0, 0, 0.1988], ["Ag", "2a", 0, 0, 0]]}}, "values": {"formation_energy_eV_per_atom": -0.064, "energy_above_hull_meV_per_atom": 54, "cohesive_energy_eV_per_atom": 4.79, "band_gap_eV": 0.0, "states_at_fermi_level_per_eV_per_atom": 0.96, "unenhanced_sommerfeld_coefficient_mJ_per_K2_per_mol_of_atoms": 2.25, "density_g_per_cm3": 8.43, "volume_Å3_per_atom": 21.85, "magnetic_order": "ferromagnetic", "kind_of_order_is_decided_in_this_method": false, "net_moment_μB_per_formula_unit": 1.3, "formation_energy_with_spin_orbit_eV_per_atom": -0.067, "band_gap_with_spin_orbit_eV": 0.0, "states_at_fermi_level_with_spin_orbit_per_eV_per_atom": 1.01, "dimensions_of_bonding": 3, "is_polar": false, "nearest_neighbours_Å": {"Sc–Ag": 2.98, "Hf–Hf": 3.11}, "neighbours": {"Sc": "4 Ag at 2.98 Å, 4 Sc at 3.20 Å and 4 Hf at 3.25 Å [cuboctahedron]", "Hf": "8 Hf (4 at 3.11 and 4 at 3.20 Å) and 4 Sc at 3.25 Å [cuboctahedron]", "Ag": "8 Sc at 2.98 Å and 4 Ag at 3.20 Å [cuboctahedron]"}, "lowest_mixture_of_other_formulas": [{"formula": "Sc2Ag", "space_group": "Fd-3m", "share_of_atoms": 0.52, "formation_energy_eV_per_atom": -0.195, "structure_is_from": "Alexandria"}, {"formula": "ScHf15", "space_group": "P-6m2", "share_of_atoms": 0.427, "formation_energy_eV_per_atom": -0.004, "structure_is_by_analogy": true}, {"formula": "ScAg", "space_group": "Pm-3m", "share_of_atoms": 0.053, "formation_energy_eV_per_atom": -0.266, "structure_is_from": "the Materials Project"}], "energy_above_that_mixture_meV_per_atom": 54}, "notes_on_the_results": {"notes": ["The magnetic order is undecided, since the lowest states are too close to rank with confidence. DFT often gives a metal weak moments that the real one lacks, so this one's may not be real."]}, "run_times": {"relaxation_and_ground_state": ["The learned potential PET-MAD, first guess at the structure, which DFT may not use (5 atoms): 17 s on 4 vCPUs (Intel Xeon).", "r²SCAN single point, 19 runs: from 4 s (5 atoms, 288 k-points, light settings) to 2.1 min (10 atoms, 144 k-points, spin-polarised, light settings) on 4 vCPUs, summing to 11 min.", "r²SCAN single point, 5 runs (10 atoms, spin-polarised): from 42 s (196 k-points, light settings) to 62 s (512 k-points) on 16 vCPUs (Intel Xeon), summing to 4.2 min.", "r²SCAN relaxation (5 atoms, 400 k-points, spin-polarised, 6 steps): 15 s on 16 vCPUs (Intel Xeon).", "r²SCAN single point with band energies (5 atoms, 1,024 k-points, bands at 198 k-points, spin-polarised): 34 s on 16 vCPUs (Intel Xeon).", "r²SCAN single point with density of states (5 atoms, 243 k-points, 1,944-point k-mesh for the density of states, spin-polarised): 42 s on 4 vCPUs (Intel Xeon).", "r²SCAN+SOC single point with density of states (5 atoms, 243 k-points, 1,944-point k-mesh for the density of states): 28 s on 16 vCPUs (Intel Xeon).", "Together these used 2.2 vCPU-hours."]}}